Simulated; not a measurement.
{"formula": "LaV3O9", "space_group": "C222_1", "property": "phonon spectrum", "method": {"name": "harmonic phonons by finite displacements in r²SCAN", "program": "The DFT code for the forces and phonopy 4.13 for the dynamical matrices, with our own scripts for the force constants, their interpolation and the sums", "known_error": "In our tests of r²SCAN on insulators without moments, the highest optical frequency at Γ, without any longitudinal shift, was typically 1.3% from the measured one (91 crystals) and the entropy at 298 K 1.2% (62), with nine in ten within about 6 and 4%, but one soft polar mode was 30% too low. Those tests had phonopy's usual interpolation, and not this one, which hasn't been tested against measurement. It's least sure for the softest sound waves, which it can make too stiff or too soft, and so for the displacements, above all in layers, chains or molecules."}, "notes": ["The force constants are from frozen waves at 6 distinct wavevectors, on a superlattice that is at least 15 Å across. One further wave was calculated apart, and the interpolation doesn't use it.", "The LO–TO splitting is from Born charges and ε∞ found by perturbation theory with r²SCAN.", "The optical frequencies at Γ are without the shift of the longitudinal modes.", "The sums over the modes are given whether or not the crystal survives to each temperature, and leave out anharmonicity and thermal expansion.", "An instability between the calculated wavevectors could be missed, as could a weak one to a uniform strain.", "The Debye temperature is that of a Debye spectrum with the same mean frequency, and can lie far from the usual one, which rests on the sound waves.", "Wavevectors q are in the reciprocal axes of the conventional cell. After ≡ comes the shortest equivalent one.", "The remaining notes are on the crystal's structure and ground state.", "In our tests on thirteen oxides of pentavalent V, the gap in r²SCAN was from 13% narrower than the measured one to 30% wider, and more often wider."], "caution": "The crystal's structure or ground state is in some doubt; see the notes after the results.", "structure": {"cell": {"a": 9.054, "b": 11.967, "c": 7.758}, "sites": [["La", "4a", 0.1125, 0, 0], ["V", "4a", 0.7482, 0, 0], ["V", "8c", 0.02, 0.3226, 0.4645], ["O", "4b", 0, 0.3672, 0.25], ["O", "8c", 0.0053, 0.186, 0.4776], ["O", "8c", 0.1349, 0.3883, 0.9361], ["O", "8c", 0.1414, 0.0221, 0.6696], ["O", "8c", 0.1799, 0.3704, 0.537]], "relaxed_in": "r²SCAN", "starting_structure": "a calculated one from the Alexandria database"}, "values": {"has_imaginary_modes": false, "highest_frequency_cm-1": 1044, "optical_frequencies_at_gamma_cm-1": [23, 42, 48, 53, 64, 66, 81, 84, 91, 92, 98, 100, 111, 129, 140, 150, 161, 164, 166, 167, 172, 177, 193, 195, 196, 208, 222, 225, 232, 235, 236, 237, 241, 261, 272, 278, 285, 313, 313, 318, 319, 333, 334, 340, 341, 341, 347, 367, 373, 378, 411, 524, 526, 552, 581, 605, 631, 688, 751, 760, 796, 831, 838, 879, 893, 895, 896, 910, 916, 926, 927, 968, 974, 982, 995], "highest_longitudinal_frequency_at_gamma_cm-1": 1039, "frequencies_at_zone_boundary_cm-1": {"q = (0, 0, 1/2)": [24, 24, 33, 33, 43, 43, 57, 57, 75, 75, 86, 86, 102, 102, 107, 107, 140, 140, 163, 163, 164, 164, 172, 172, 183, 183, 201, 201, 213, 213, 225, 225, 240, 240, 247, 247, 269, 269, 289, 289, 309, 309, 325, 325, 331, 331, 336, 336, 345, 345, 375, 375, 389, 389, 524, 524, 565, 565, 622, 622, 720, 720, 781, 781, 848, 848, 896, 896, 912, 912, 925, 925, 937, 937, 977, 977, 992, 992], "q = (1, 0, 0) ≡ (0, 1, 0)": [28, 47, 52, 58, 61, 61, 74, 74, 77, 82, 89, 93, 98, 104, 120, 131, 144, 144, 149, 153, 157, 158, 163, 173, 177, 180, 183, 189, 224, 231, 233, 235, 245, 246, 250, 256, 272, 281, 281, 284, 297, 306, 309, 314, 326, 335, 336, 338, 344, 355, 365, 371, 390, 407, 523, 524, 557, 585, 600, 625, 692, 755, 790, 829, 829, 845, 846, 876, 890, 894, 928, 934, 967, 970, 974, 977, 985, 1044], "q = (1/2, 1/2, 0)": [32, 43, 50, 51, 60, 62, 64, 69, 80, 85, 86, 95, 99, 102, 111, 122, 131, 136, 145, 159, 161, 162, 171, 177, 177, 184, 187, 207, 211, 230, 232, 234, 238, 239, 248, 256, 271, 275, 281, 285, 296, 303, 309, 316, 331, 334, 337, 344, 349, 355, 375, 375, 387, 401, 525, 526, 555, 583, 606, 627, 690, 754, 790, 793, 835, 839, 856, 878, 904, 906, 925, 929, 952, 965, 977, 980, 988, 1031], "q = (1, 0, 1/2) ≡ (0, 1, 1/2)": [34, 34, 50, 50, 67, 67, 73, 73, 86, 86, 96, 96, 104, 104, 129, 129, 144, 144, 149, 149, 154, 154, 167, 167, 177, 177, 201, 201, 230, 230, 233, 233, 243, 243, 255, 255, 277, 277, 288, 288, 302, 302, 314, 314, 328, 328, 338, 338, 350, 350, 369, 369, 392, 392, 524, 524, 569, 569, 614, 614, 715, 715, 802, 802, 847, 847, 864, 864, 893, 893, 929, 929, 967, 967, 983, 983, 1012, 1012], "q = (1/2, 1/2, 1/2)": [41, 41, 52, 52, 68, 68, 70, 70, 82, 82, 95, 95, 98, 98, 111, 111, 137, 137, 155, 155, 160, 160, 174, 174, 185, 185, 198, 198, 217, 217, 233, 233, 247, 247, 255, 255, 272, 272, 284, 284, 299, 299, 319, 319, 332, 332, 339, 339, 352, 352, 372, 372, 388, 388, 525, 525, 568, 568, 618, 618, 718, 718, 784, 784, 844, 844, 870, 870, 907, 907, 926, 926, 965, 965, 988, 988, 997, 997]}, "dispersion_cm-1": {"(ζ, 0, 0)": {"ζ = 0": [0, 0, 0, 23, 42, 48, 53, 64, 66, 81, 84, 91, 92, 98, 100, 111, 129, 145, 150, 161, 164, 166, 167, 177, 192, 193, 196, 198, 222, 224, 232, 235, 236, 237, 241, 246, 261, 272, 278, 287, 313, 314, 318, 319, 333, 334, 340, 341, 345, 347, 367, 373, 378, 420, 524, 526, 553, 581, 605, 631, 688, 751, 796, 798, 831, 838, 879, 893, 895, 910, 916, 920, 926, 968, 974, 982, 995, 1017], "ζ = 1/2*": [29, 34, 42, 46, 56, 61, 68, 69, 85, 87, 96, 96, 101, 106, 117, 117, 122, 131, 144, 156, 157, 161, 163, 179, 180, 183, 199, 214, 217, 224, 231, 233, 238, 242, 243, 253, 270, 278, 284, 286, 298, 304, 314, 315, 329, 333, 338, 339, 348, 355, 372, 377, 386, 403, 525, 526, 556, 583, 602, 627, 691, 766, 774, 808, 834, 838, 863, 878, 903, 906, 920, 929, 948, 968, 976, 981, 983, 1032], "ζ = 1": [28, 47, 52, 58, 61, 61, 74, 74, 77, 82, 89, 93, 98, 104, 120, 131, 144, 144, 149, 153, 157, 158, 163, 173, 177, 180, 183, 189, 224, 231, 233, 235, 245, 246, 250, 256, 272, 281, 281, 284, 297, 306, 309, 314, 326, 335, 336, 338, 344, 355, 365, 371, 390, 407, 523, 524, 557, 585, 600, 625, 692, 755, 790, 829, 829, 845, 846, 876, 890, 894, 928, 934, 967, 970, 974, 977, 985, 1044]}, "(0, ζ, 0)": {"ζ = 0": [0, 0, 0, 23, 42, 48, 54, 64, 66, 81, 84, 91, 92, 98, 100, 116, 129, 140, 150, 161, 164, 167, 172, 177, 190, 193, 195, 206, 208, 222, 225, 232, 235, 237, 241, 244, 261, 272, 284, 285, 313, 313, 319, 323, 333, 335, 340, 341, 346, 347, 367, 373, 378, 411, 524, 529, 552, 581, 605, 633, 688, 760, 796, 799, 831, 838, 880, 893, 895, 896, 910, 926, 927, 961, 974, 983, 995, 1039], "ζ = 1/2*": [19, 34, 43, 51, 52, 60, 64, 75, 80, 83, 86, 92, 93, 100, 105, 112, 138, 142, 150, 153, 155, 157, 168, 177, 183, 186, 202, 206, 210, 221, 232, 233, 235, 242, 253, 253, 267, 271, 284, 288, 299, 302, 317, 324, 330, 335, 336, 340, 342, 357, 367, 371, 385, 408, 522, 527, 555, 583, 602, 629, 690, 757, 790, 816, 831, 841, 863, 878, 892, 894, 927, 930, 949, 964, 977, 981, 987, 1041], "ζ = 1": [28, 47, 52, 58, 61, 61, 74, 74, 77, 82, 89, 93, 98, 104, 120, 131, 144, 144, 149, 153, 157, 158, 163, 173, 177, 180, 183, 189, 224, 231, 233, 235, 245, 246, 250, 256, 272, 281, 281, 284, 297, 306, 309, 314, 326, 335, 336, 338, 344, 355, 365, 371, 390, 407, 523, 524, 557, 585, 600, 625, 692, 755, 790, 829, 829, 845, 846, 876, 890, 894, 928, 934, 967, 970, 974, 977, 985, 1044]}, "(0, 0, ζ)": {"ζ = 0": [0, 0, 0, 23, 42, 48, 53, 64, 66, 84, 91, 92, 93, 98, 101, 111, 129, 140, 150, 164, 166, 167, 172, 177, 182, 193, 195, 196, 208, 222, 225, 232, 236, 237, 238, 246, 261, 277, 278, 285, 313, 313, 318, 319, 334, 334, 340, 341, 341, 347, 368, 373, 378, 411, 524, 526, 552, 581, 614, 631, 706, 751, 760, 796, 838, 879, 893, 895, 896, 910, 916, 926, 927, 939, 968, 983, 995, 997], "ζ = 1/4*": [15, 20, 26, 38, 45, 47, 56, 57, 64, 84, 84, 88, 99, 103, 104, 110, 134, 139, 155, 164, 165, 166, 171, 177, 181, 187, 196, 201, 210, 219, 223, 230, 237, 238, 241, 249, 264, 275, 280, 289, 311, 312, 321, 322, 331, 334, 338, 341, 342, 347, 370, 374, 380, 404, 524, 526, 556, 576, 617, 628, 710, 736, 771, 791, 841, 861, 895, 896, 911, 914, 918, 925, 927, 940, 969, 986, 989, 997], "ζ = 1/2": [24, 24, 33, 33, 43, 43, 57, 57, 75, 75, 86, 86, 102, 102, 107, 107, 140, 140, 163, 163, 164, 164, 172, 172, 183, 183, 201, 201, 213, 213, 225, 225, 240, 240, 247, 247, 269, 269, 289, 289, 309, 309, 325, 325, 331, 331, 336, 336, 345, 345, 375, 375, 389, 389, 524, 524, 565, 565, 622, 622, 720, 720, 781, 781, 848, 848, 896, 896, 912, 912, 925, 925, 937, 937, 977, 977, 992, 992]}}, "density_of_states": {"bin_width_cm-1": 100, "percent_of_modes": [16, 18, 18, 17, 1, 5, 3, 4, 7, 11, 1]}, "mean_frequency_cm-1": 390, "mean_frequency_by_element_cm-1": {"La": 117, "V": 406, "O": 415}, "debye_temperature_of_the_mean_frequency_K": 748, "widest_gap_cm-1": 102, "branch_groups": [{"branches": 50, "range_cm-1": [0, 358], "kinetic_energy_percent": {"O": 68, "V": 21, "La": 12}}, {"branches": 4, "range_cm-1": [365, 420], "kinetic_energy_percent": {"O": 84, "V": 16}}, {"branches": 2, "range_cm-1": [522, 529], "kinetic_energy_percent": {"O": 50, "V": 50}}, {"branches": 2, "range_cm-1": [552, 585], "kinetic_energy_percent": {"O": 59, "V": 41}}, {"branches": 2, "range_cm-1": [600, 633], "kinetic_energy_percent": {"V": 50, "O": 50}}, {"branches": 18, "range_cm-1": [688, 1044], "kinetic_energy_percent": {"O": 76, "V": 24}}], "zero_point_energy_meV_per_atom": 72.6, "vibrational_free_energy_meV_per_atom": {"50 K": 72, "100 K": 69, "200 K": 57, "298 K": 38, "600 K": -57, "1000 K": -237}, "vibrational_entropy_J_per_K_mol_atoms": {"50 K": 2.7, "100 K": 7.4, "200 K": 15.9, "298 K": 22.5, "600 K": 36.9, "1000 K": 48.8}, "isochoric_heat_capacity_J_per_K_mol_atoms": {"50 K": 4.5, "100 K": 9.3, "200 K": 15.1, "298 K": 18.2, "600 K": 22.5, "1000 K": 24.0}, "isochoric_specific_heat_at_298_K_J_per_g_K": 0.544, "mean_on_site_force_constant_N_per_m": {"La": 146, "V": 782, "O": 251}, "rms_displacement_along_one_axis_at_298_K_Å": {"La": 0.094, "V": 0.113, "O": 0.161}, "rms_displacement_along_one_axis_at_0_K_Å": {"La": 0.036, "V": 0.045, "O": 0.073}, "rms_displacement_by_axis_at_298_K_Å": {"La": {"a": 0.084, "b": 0.094, "c": 0.101}, "V": {"a": 0.1, "b": 0.118, "c": 0.119}, "O": {"a": 0.155, "b": 0.156, "c": 0.171}}}, "ground_state": {"method": "r²SCAN", "program": "dft", "energy_above_hull_meV_per_atom": 34, "magnetic_order": "none"}, "notes_on_the_results": {"notes": ["For the interpolation, each force constant, apart from the dipoles' part, which is summed by Ewald's method, is shared among its pair's periodic images, with weights that fall as the seventh power of their distance, and the shares are then adjusted to meet Born and Huang's conditions of rotational invariance and zero stress. That leaves the modes at the superlattice's own wavevectors as they were calculated.", "Calculated apart, the lowest mode is 8 cm⁻¹ at q = (0, 0, 1/8), where the interpolation gives 8.", "The zone's boundary is listed only where a wave doubles the cell. The softest mode there has 41% of its kinetic energy on O, 38% on V and 22% on La, and moves the atoms mostly along b. O moves furthest.", "The dispersion's lines are in the reciprocal axes of the conventional cell, and run from Γ up to the wave that doubles the primitive cell. A point with * is interpolated, which is least sure for the lowest branches, and can make a real mode imaginary, or an imaginary one real. At ζ = 0 the longitudinal modes have their shift for that direction.", "The remaining notes are on the crystal's structure and ground state.", "Another structure of this formula, one from the Materials Project in space group P2_1/m, lies 19 meV per atom below the crystal."]}, "run_times": {"this_property": ["r²SCAN single point (26 atoms, 4×4×4 k-mesh): 42 s on 4 vCPUs (AMD EPYC).", "r²SCAN single point, 202 runs: from 14 s (26 atoms, 4×4×4 k-mesh) to 7.0 min (208 atoms, 15 k-points) on 16 vCPUs, summing to 3.9 h.", "r²SCAN DFPT permittivity and Born charges with their ground state (26 atoms, 3×3×3 k-mesh, further k-points of its own for the field's response): 24 s on 16 vCPUs (AMD EPYC).", "phonopy, phonon spectrum and thermal properties from given force constants (26 atoms): 6 s on 4 vCPUs (AMD EPYC).", "phonopy, phonon spectrum and thermal properties from given force constants (26 atoms): 46 s on 1 vCPU (Intel Xeon).", "phonopy, phonon density of states from given force constants (26 atoms): 9 s on 1 vCPU (Intel Xeon).", "phonopy, phonon dispersion from given force constants (26 atoms): 1 s on 1 vCPU (Intel Xeon).", "Together these used 63 vCPU-hours."]}}